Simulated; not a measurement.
{"formula": "LaPtAl", "space_group": "Pnma", "property": "electric field gradients and quadrupole couplings", "method": {"name": "r²SCAN", "program": "dft", "known_error": "In our tests on 74 crystals, 83 quadrupole couplings of various elements lay typically 10% from the measured ones, and within 25% four times in five, though small ones can be far off."}, "notes": ["The gradients are for atoms at rest. Vzz is the tensor's principal value of largest size. A coupling is the size of eQVzz/h, for the isotope's tabulated quadrupole moment Q (Stone, IAEA, INDC(NDS)-0833, 2021).", "Spin–orbit coupling is left out, which can move the gradients at and beside Pt. In our tests it moved some heavy elements' by next to nothing, and Bi's in Bi₂Se₃ by over half."], "caution": "Some of these results are doubtful; see the notes after them.", "values": {"sites": {"La": {"Vzz_1e21_V_per_m2": 10.9, "asymmetry": 0.11, "isotope": "139La", "quadrupole_coupling_size_MHz": 54.4, "highest_NQR_line_MHz": 11.6}, "Pt": {"Vzz_1e21_V_per_m2": null}, "Al": {"Vzz_1e21_V_per_m2": -1.16, "asymmetry": 0.61, "Vzz_axis": "at 42° to its shortest bond (to Pt)", "isotope": "27Al", "quadrupole_coupling_size_MHz": 4.11, "highest_NQR_line_MHz": 1.16}}}, "structure": {"cell": {"a": 7.298, "b": 4.567, "c": 7.838}, "sites": [["La", "4c", 0.0384, 0.25, 0.1755], ["Pt", "4c", 0.2874, 0.25, 0.8822], ["Al", "4c", 0.1383, 0.25, 0.5659]], "relaxed_in": "r²SCAN", "starting_structure": "a calculated one from the Materials Project"}, "ground_state": {"method": "r²SCAN", "program": "dft", "energy_above_hull_meV_per_atom": 0, "magnetic_order": "none"}, "notes_on_the_results": {"notes": ["In 10²¹ V/m², Vzz comes out as +37.0 (asymmetry 0.06) at Pt. That isn't given as a value, since it's what is left of large parts that cancel, on which our codes have disagreed.", "By Löwdin's projections, Al's p orbital along the axis of Vzz holds 0.81 electrons, and the two across it 0.72 each on average. These counts move charge from anions to cations, so they compare only between sites with like neighbours, and to about 0.03 electron. So small an imbalance says little about the gradient.", "At La, a coarser mesh of k-points may change the gradient by up to a quarter, or by 0.04 × 10²¹ V/m² where it is small."]}, "run_times": {"this_property": ["r²SCAN single point with electric field gradients (12 atoms, 672 k-points): 13 s on 16 vCPUs (AMD EPYC).", "r²SCAN single point with electric field gradients (12 atoms, 320 k-points): 18 s on 4 vCPUs (AMD EPYC).", "r²SCAN single point (12 atoms, 320 k-points): 25 s on 4 vCPUs (AMD EPYC).", "Together these used 6.3 vCPU-minutes."]}}